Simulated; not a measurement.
{"formula": "Y4Zn", "space_group": "C2/m", "property": "orbital make-up of the electronic states", "method": {"name": "r²SCAN, with Löwdin's projections of the states", "program": "our DFT code", "known_error": "In our tests on 61 crystals, our DFT code and VASP agreed within 0.05 eV on a centre and 1 point on a share nine times in ten, but another choice of orbitals often changes a share by 10 to 60% of itself, and typically moves a centre by 0.1 eV, or by 0.3 for an early metal's d and 0.7 for a metal's p."}, "notes": ["Our DFT code projects the states on free atoms' orbitals, made orthogonal by Löwdin's method, and our own script averages over energy, so counts and shares are approximate.", "A shell's centre is the mean energy of the middle 80% of its filled states, over all its element's atoms, and its marks are the means around their 10% and 90% points. Its count includes its share of the bonds, so a formally empty shell has one too.", "In our tests against measurement (in arXiv:1505.05245 and arXiv:2007.11150), r²SCAN put the d states of Zn and Cd 1.6 to 3.2 eV too high.", "Energies are from the Fermi level, and states are counted down to −17 eV. A shell may have gaps between its marks, so its centre is a mean and needn't be a level. Weight in a distant band can pull a mark far out, and the centre too.", "Densities of states are of both spins, and are converged to about 5%, except beside narrow peaks and in dips. Those at the Fermi level are averaged over about 0.1 eV, so beside a steep edge they take in its tail.", "The rest of the states lies in shells that aren't named, such as most elements' outer s, or in no orbital, as between the atoms. Most metals' empty p shells aren't projected on, so their neighbours' counts and shares take in part of that weight.", "The d shell of Y is wide enough to take in part of the neighbours' states, so its weight in the filled states and at the Fermi level can be too high.", "The remaining notes are on the crystal's structure and ground state.", "The crystal's structure is within 0.1 Å of space group I4/m."], "caution": "The crystal's structure or ground state is in some doubt; see the notes after the results.", "structure": {"cell": {"a": 12.68, "b": 3.616, "c": 8.963, "beta": 134.67}, "sites": [["Y", "4i", 0.0782, 0, 0.3429], ["Y", "4i", 0.2623, 0, 0.1857], ["Zn", "2b", 0, 0.5, 0]], "relaxed_in": "r²SCAN", "starting_structure": "a calculated one from the Alexandria database"}, "values": {"filled_shells": {"Y 4d": {"electrons_per_atom": 2.2, "centre_eV": -1.16, "lower_mark_eV": -3.0, "upper_mark_eV": -0.3}, "Zn 3d": {"electrons_per_atom": 9.9, "centre_eV": -7.24, "lower_mark_eV": -7.3, "upper_mark_eV": -7.2}}, "states_at_the_fermi_level_per_eV_per_atom": 0.82, "mean_states_per_eV_per_atom_in_ranges_from_the_fermi_level": {"−1.5 to 0 eV": 0.97, "−0.3 to 0 eV": 0.74, "0 to 0.3 eV": 1.02, "0 to 1.5 eV": 1.2}, "shares_at_the_fermi_level_percent": {"Y 4d": 80, "the rest": 19}, "states_at_the_fermi_level_per_eV_per_atom_of_its_element": {"Y 4d": 0.83, "Zn 3d": 0.015}}, "ground_state": {"method": "r²SCAN", "program": "our DFT code", "energy_above_hull_meV_per_atom": 26, "magnetic_order": "antiferromagnetic"}, "notes_on_the_results": {"notes": ["Within 1.5 eV of the Fermi level the density of states, per eV and atom and averaged over about 0.1 eV, is highest (1.42) at +1.25 eV. Within 1.5 eV of the Fermi level it is lowest (0.72) at −0.10 eV.", "The remaining notes are on the crystal's structure and ground state.", "The crystal's relaxation began in space group C2/m with 10 atoms in the primitive cell, and ended within 0.03 Å of a smaller cell in that group.", "DFT often gives a metal weak moments that the real one lacks, so this one's may not be real."]}, "run_times": {"this_property": ["Our DFT code, r²SCAN single point with density of states (10 atoms, 300 k-points, 2,166-point k-mesh for the density of states, spin-polarised): 3.4 min on 16 vCPUs (AMD EPYC)."]}}